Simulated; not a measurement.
{"material": "amorphous Zr₅₃B₂₈Cu₁₃Ti₆", "family": "amorphous metals", "design": {"base": "Zr", "second": "B", "second_percent": 28, "third": "Cu", "third_percent": 13, "fourth": "Ti", "fourth_percent": 6}, "nominal_atomic_percent": {"B": 28.0, "Cu": 13.0, "Ti": 6.0, "Zr": 53.0}, "method": "The learned potential PET-MAD-S 1.6 cooled 6 melts of about 100 atoms (starting temperature 3400 to 4000 K) at 94 to 110 K/ps, with its pressure corrected to DFT's, to 45% of their starting temperature, and then to 300 K in a few ps. r²SCAN then relaxed each glass's atoms and volume at 0 K. So fast a quench leaves more disorder than a real glass has, and the composition may really crystallise or unmix. VASP then calculated the cells in r²SCAN at one k-point, without spin. A cell counts as relaxed if no force is over 0.15 eV/Å. A learned potential proposes how the ions follow a strain, and directions in which it slides are pinned. That can leave one cell's modulus a fifth too high. The moduli are Voigt's averages, an upper bound. Neighbours are counted within the mean of their solid-angle shells (but within 0.4 Å of the sum of their covalent radii for a pair of B or P with B, Si, P or Ge), and their means are over the atoms. The mean bond length averages each kind of bond's median. In the list of neighbours alone, the pairs of Zr with any metal are instead counted up to the first minimum in each pair's radial distribution function, pooled over our metallic glasses: 3.82 Å for Cu–Zr, 4.06 Å for Ti–Zr and 4.18 Å for Zr–Zr. Those minima are broad, and cutoffs that were 0.1 Å shorter would lower the count around Zr by 3%. The longest of those pairs needn't touch. The solid-angle shells leave out a large atom's furthest neighbours, so the mean coordination number is under this list's average of 12.9, and the mean bond length is shorter than it would be over this list's pairs. Counts up to those minima weren't in the check against measurements. The formation energy is from the elements' crystals and molecules, whose runs had their own cutoff and k-meshes, with no correction.", "check_against_measurements": {"summary": "Against measurements on amorphous metals, this method's mean error, and its root-mean-square error in a change, were: density 3% high and 9% (31 cases); Young's modulus 9% low and 17% (58 cases, and 2 with no value). Over amorphous materials of all sorts, they were 1% high and 2% for 50 bond lengths, and 1% high and 13% for 53 coordination numbers. No formation energy or thermal conductivity was compared. Magnetisations were compared almost only for alloys rich in Fe, Co and Ni. The spins start parallel, so a dilute alloy can keep a moment here and really be no ferromagnet, as Co₄₅Y₅₅ did, with 0.12 T.", "properties": {"density": {"bar": "missed, with an error in a change of 9%, against a bar of 5.5% and 80% for predicting no change", "least_change_taken_as_resolved": "10%"}, "Young's modulus": {"bar": "missed, with an error in a change of 17% (20% among films), against a bar of 11% and 81% for predicting no change", "least_change_taken_as_resolved": "22%"}}}, "density_g_per_cm3": {"mean": 6.292, "standard_error": 0.019, "cells": 6}, "youngs_modulus_gpa": null, "mean_coordination": {"mean": 11.44, "standard_error": 0.059, "cells": 6}, "mean_bond_length_angstrom": {"mean": 2.835, "standard_error": 0.003, "cells": 6}, "formation_energy_ev_per_atom": {"mean": -0.211, "standard_error": 0.004, "cells": 6}, "reuss_lower_bound_on_youngs_modulus_gpa": null, "neighbours": {"B": {"B": {"number": 0.976, "median_distance_angstrom": 1.75}, "Cu": {"number": 0.649, "median_distance_angstrom": 2.253}, "Ti": {"number": 0.595, "median_distance_angstrom": 2.367}, "Zr": {"number": 6.107, "median_distance_angstrom": 2.541}}, "Cu": {"B": {"number": 1.397, "median_distance_angstrom": 2.253}, "Cu": {"number": 1.436, "median_distance_angstrom": 2.554}, "Ti": {"number": 0.679, "median_distance_angstrom": 2.738}, "Zr": {"number": 7.615, "median_distance_angstrom": 2.863}}, "Ti": {"B": {"number": 2.778, "median_distance_angstrom": 2.367}, "Cu": {"number": 1.472, "median_distance_angstrom": 2.738}, "Ti": {"number": 0.722, "median_distance_angstrom": 2.877}, "Zr": {"number": 8.778, "median_distance_angstrom": 3.131}}, "Zr": {"B": {"number": 3.226, "median_distance_angstrom": 2.541}, "Cu": {"number": 1.868, "median_distance_angstrom": 2.863}, "Ti": {"number": 0.994, "median_distance_angstrom": 3.131}, "Zr": {"number": 9.585, "median_distance_angstrom": 3.299}}}, "notes_on_the_results": {"why_null": "Values of youngs_modulus_gpa and reuss_lower_bound_on_youngs_modulus_gpa that aren't known to be sound are left out.", "remarks": ["Cell 1 gave no elastic constants. The learned potential, which proposes the ions' moves, kept sliding into other minima."]}, "run_times": ["melt and quench on the learned potential PET-MAD-S 1.6 (with VASP's single points, to correct its pressure), 6 runs (98 to 102 atoms): 5,103 to 7,709 s each on 4 vCPUs (AMD EPYC, Intel Xeon).", "r²SCAN relaxation in VASP, 6 runs (98 to 102 atoms): 1,856 to 6,479 s each on 16 vCPUs (AMD EPYC).", "r²SCAN elastic constants in VASP, with no result: 335 s on 16 vCPUs (Intel Xeon).", "r²SCAN elastic constants in VASP, 5 runs (98 to 102 atoms): 2,772 to 3,851 s each on 16 vCPUs (AMD EPYC)."]}